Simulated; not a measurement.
{"formula": "Au9InSn2", "space_group": "P-1", "property": "orbital make-up of the electronic states", "method": {"name": "r²SCAN, with Löwdin's projections of the states", "program": "our DFT code", "known_error": "In our tests on 61 crystals, our DFT code and VASP agreed within 0.05 eV on a centre and 1 point on a share nine times in ten, but another choice of orbitals often changes a share by 10 to 60% of itself, and typically moves a centre by 0.1 eV, or by 0.3 for an early metal's d and 0.7 for a metal's p."}, "notes": ["Our DFT code projects the states on free atoms' orbitals, made orthogonal by Löwdin's method, and our own script averages over energy, so counts and shares are approximate.", "A shell's centre is the mean energy of the middle 80% of its filled states, over all its element's atoms, and its marks are the means around their 10% and 90% points. Its count includes its share of the bonds, so a formally empty shell has one too.", "Energies are from the Fermi level, and states are counted down to −12 eV, or −17 for In 5s, In 5p, Sn 5s and Sn 5p. A shell may have gaps between its marks, so its centre is a mean and needn't be a level. Weight in a distant band can pull a mark far out, and the centre too.", "Densities of states are of both spins, and are converged to about 5%, except beside narrow peaks and in dips. Those at the Fermi level are averaged over about 0.1 eV, so beside a steep edge they take in its tail.", "The rest of the states lies in shells that aren't named, such as most elements' outer s, or in no orbital, as between the atoms. Most metals' empty p shells aren't projected on, so their neighbours' counts and shares take in part of that weight.", "These states are calculated without spin–orbit coupling, which would split Au 5d, In 5p and Sn 5p."], "values": {"filled_shells": {"Au 5d": {"electrons_per_atom": 9.7, "centre_eV": -4.55, "lower_mark_eV": -6.3, "upper_mark_eV": -2.8}, "In 5s": {"electrons_per_atom": 1.3, "centre_eV": -6.17, "lower_mark_eV": -8.9, "upper_mark_eV": -1.1}, "In 5p": {"electrons_per_atom": 2.3, "centre_eV": -4.25, "lower_mark_eV": -7.6, "upper_mark_eV": -0.6}, "Sn 5s": {"electrons_per_atom": 1.6, "centre_eV": -7.29, "lower_mark_eV": -10.0, "upper_mark_eV": -1.7}, "Sn 5p": {"electrons_per_atom": 2.7, "centre_eV": -3.79, "lower_mark_eV": -7.4, "upper_mark_eV": -0.6}}, "states_at_the_fermi_level_per_eV_per_atom": 0.29, "mean_states_per_eV_per_atom_in_ranges_from_the_fermi_level": {"−1.5 to 0 eV": 0.32, "−0.3 to 0 eV": 0.31, "0 to 0.3 eV": 0.26, "0 to 1.5 eV": 0.3}, "shares_at_the_fermi_level_percent": {"Sn 5p": 24, "Au 5d": 21, "In 5p": 10, "Sn 5s": 6, "In 5s": 4, "the rest": 36}, "states_at_the_fermi_level_per_eV_per_atom_of_its_element": {"Au 5d": 0.081, "In 5s": 0.13, "In 5p": 0.36, "Sn 5s": 0.098, "Sn 5p": 0.42}}, "structure": {"cell": {"a": 5.804, "b": 6.849, "c": 7.184, "alpha": 104.27, "beta": 110.77, "gamma": 106.3}, "sites": [["Au", "1a", 0, 0, 0], ["Au", "2i", 0.016, 0.3023, 0.3676], ["Au", "2i", 0.1686, 0.1691, 0.7203], ["Au", "2i", 0.2481, 0.5847, 0.9921], ["Au", "2i", 0.4748, 0.3865, 0.2734], ["In", "1d", 0.5, 0, 0], ["Sn", "2i", 0.3094, 0.7636, 0.4037]], "relaxed_in": "r²SCAN", "starting_structure": "a calculated one from the Alexandria database"}, "ground_state": {"method": "r²SCAN", "program": "our DFT code", "energy_above_hull_meV_per_atom": 48, "magnetic_order": "none"}, "notes_on_the_results": {"notes": ["Within 1.5 eV of the Fermi level the density of states, per eV and atom and averaged over about 0.1 eV, is highest (0.34) at −1.00 eV. Within 1.5 eV of the Fermi level it is lowest (0.25) at +0.20 eV."]}, "run_times": {"this_property": ["Our DFT code, r²SCAN single point with density of states (12 atoms, 252 k-points, 1,573-point k-mesh for the density of states): 3.5 min on 16 vCPUs (Intel Xeon)."]}}